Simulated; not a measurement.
{"formula": "Ca2AuGa3Al4", "space_group": "P-4m2", "property": "plasma frequency and Fermi velocity", "method": {"name": "r²SCAN", "program": "The DFT code and BoltzTraP2 26.3.1", "known_error": "In our tests on 28 metals, its plasma frequencies missed the measured ones by 13% in the median and were mostly too high, most of all in the magnets Fe and FeSn, at 1.7 and 2.6 times the measured."}, "notes": ["BoltzTraP2 interpolated the bands from 1672 irreducible k-points. The sums over the Fermi surface are at 300 K, without spin–orbit coupling. The plasma frequency is Drude's, unscreened. All electrons are taken to have one mean free path λ, which isn't calculated. Correlations that make electrons heavier are left out."], "structure": {"cell": {"a": 4.245, "c": 11.009}, "sites": [["Ca", "2g", 0, 0.5, 0.2444], ["Au", "1a", 0, 0, 0], ["Ga", "1b", 0.5, 0.5, 0], ["Ga", "2g", 0, 0.5, 0.6399], ["Al", "1c", 0.5, 0.5, 0.5], ["Al", "1d", 0, 0, 0.5], ["Al", "2g", 0, 0.5, 0.8672]], "relaxed_in": "r²SCAN", "starting_structure": "a calculated one from the Alexandria database"}, "values": {"plasma_frequency_eV": 4.31, "rms_fermi_velocity_1e5_m_per_s": 7.93, "resistivity_times_mean_free_path_1e-16_ohm_m2": 22.7, "lowest_plasma_frequency_eV": 1.8, "highest_plasma_frequency_eV": 5.12, "resistivity_times_mean_free_path_along_best_axis_1e-16_ohm_m2": 16.5, "resistivity_times_mean_free_path_along_worst_axis_1e-16_ohm_m2": 91.0}, "ground_state": {"method": "r²SCAN", "program": "dft", "energy_above_hull_meV_per_atom": 56, "magnetic_order": "none"}, "notes_on_the_results": {"notes": ["The plasma frequency is 5.12 eV in the ab plane and 1.80 along c, with a root mean square of 4.31. On their own k-mesh, these sums have 0.22 states per eV and atom at the Fermi level.", "The resistivity times λ is 16.5 × 10⁻¹⁶ Ω m² in the ab plane and 91.0 along c, with a harmonic mean of 22.7."]}, "run_times": {"this_property": ["r²SCAN single point with band energies (10 atoms, 256 k-points, bands at 50 k-points): 29 s on 4 vCPUs (Intel Xeon).", "r²SCAN single point with band energies, 8 runs (10 atoms, 256 k-points): from 11 s (bands at 105 k-points) to 60 s (bands at 1,672 k-points) on 16 vCPUs (AMD EPYC), summing to 2.9 min.", "BoltzTraP2, band interpolation and Boltzmann transport, 5 runs (10 atoms, 6 bands): from 5 s (50 irreducible k-points) to 22 s (1,672 irreducible k-points) on 4 vCPUs (AMD EPYC), summing to 52 s.", "Together these used 52 vCPU-minutes."]}}